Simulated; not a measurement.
{"formula": "K3Sc3NpS8", "space_group": "R-3m", "property": "orbital make-up of the electronic states", "method": {"name": "r²SCAN+rVV10, with Löwdin's projections of the states", "program": "our DFT code", "known_error": "In our tests on 61 crystals, our DFT code and VASP agreed within 0.05 eV on a centre and 1 point on a share nine times in ten, but another choice of orbitals often changes a share by 10 to 60% of itself, and typically moves a centre by 0.1 eV, or by 0.3 for an early metal's d and 0.7 for a metal's p."}, "notes": ["Our DFT code projects the states on free atoms' orbitals, made orthogonal by Löwdin's method, and our own script averages over energy, so counts and shares are approximate.", "A shell's centre is the mean energy of the middle 80% of its filled states, over all its element's atoms, and its marks are the means around their 10% and 90% points. Its count includes its share of the bonds, so a formally empty shell has one too.", "Energies are from the valence-band top, and states are counted down to −12 eV, or −17 for K 3p, Sc 3d, Np 6d and S 3p. A shell may have gaps between its marks, so its centre is a mean and needn't be a level. Weight in a distant band can pull a mark far out, and the centre too.", "In reality the 5f states of Np are much changed by spin–orbit coupling and by correlation, which are left out, so their figures are only a rough guide.", "The shares of the highest filled and the lowest empty state are means over any states that are degenerate with them. Those within 0.3 eV can differ, since a flatter band nearby can outweigh that state.", "The rest of the states lies in shells that aren't named, such as most elements' outer s, or in no orbital, as between the atoms. Most metals' empty p shells aren't projected on, so their neighbours' counts and shares take in part of that weight.", "The d shells of Sc and Np are wide enough to take in part of the neighbours' states, so their weight in the filled states can be too high.", "The remaining notes are on the crystal's structure and ground state.", "A partly filled 5f shell has several states in r²SCAN, and a calculation can end in one that is up to 0.1 eV per atom above the lowest, with another gap and another ranking of the magnetic orders.", "The ground state's moments on neptunium are the spins alone, without the orbital moments that spin–orbit coupling brings. The real moments on neptunium, and their order, may be quite different, or they may vanish.", "r²SCAN puts the filled 5f levels of neptunium too high and the empty ones too low, so the real gap may be much wider than r²SCAN's.", "r²SCAN+rVV10 can choose the wrong magnetic order, or give one to a crystal that really has none."], "structure": {"cell": {"a": 7.63, "c": 22.021}, "sites": [["K", "9d", 0.5, 0, 0.5], ["Sc", "9e", 0.5, 0, 0], ["Np", "3a", 0, 0, 0], ["S", "6c", 0, 0, 0.2694], ["S", "18h", 0.1617, 0.8383, 0.6011]], "relaxed_in": "r²SCAN+rVV10", "starting_structure": "a calculated one from the Alexandria database"}, "values": {"filled_shells": {"K 3p": {"electrons_per_atom": 6.0, "centre_eV": -13.61, "lower_mark_eV": -13.8, "upper_mark_eV": -13.2}, "Sc 3d": {"electrons_per_atom": 1.6, "centre_eV": null, "lower_mark_eV": null, "upper_mark_eV": -1.7}, "Np 6d": {"electrons_per_atom": 2.4, "centre_eV": null, "lower_mark_eV": null, "upper_mark_eV": -2.1}, "Np 5f": {"electrons_per_atom": 3.9, "centre_eV": -0.8, "lower_mark_eV": -2.2, "upper_mark_eV": -0.1}, "S 3p": {"electrons_per_atom": 4.8, "centre_eV": -2.34, "lower_mark_eV": -3.6, "upper_mark_eV": -1.2}}, "shares_within_0.3_eV_of_the_valence_band_top_percent": {"Np 5f": 63, "S 3p": 34, "Sc 3d": 1, "the rest": 2}, "shares_within_0.3_eV_of_the_conduction_band_bottom_percent": {"Np 5f": 78, "Sc 3d": 11, "S 3p": 8, "Np 6d": 1, "the rest": 2}, "shares_of_the_highest_filled_state_percent": {"Np 5f": 59, "S 3p": 38, "the rest": 2}, "shares_of_the_lowest_empty_state_percent": {"Np 5f": 80, "Sc 3d": 13, "S 3p": 5, "the rest": 2}}, "ground_state": {"method": "r²SCAN+rVV10", "program": "our DFT code", "energy_above_hull_meV_per_atom": 23, "magnetic_order": "antiferromagnetic"}, "notes_on_the_results": {"notes": ["Part of Sc 3d lies far down, among the s bands, which pull its lower mark down to −9.0 eV, and can pull its centre too, which comes out at −2.87 eV, so neither is given as a value.", "Part of Np 6d lies far down, among the s bands, which pull its lower mark down to −12.2 eV, and can pull its centre too, which comes out at −4.63 eV, so neither is given as a value.", "The highest energy at which K 3p holds most of the states is −13.42 eV, and the next band begins 0.45 eV above that."]}, "run_times": {"this_property": ["Our DFT code, r²SCAN+rVV10 single point with density of states (30 atoms, 48 k-points, 320-point k-mesh for the density of states, spin-polarised): 3.8 min on 16 vCPUs (Intel Xeon)."]}}